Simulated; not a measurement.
{"formula": "Cs2Bi3", "space_group": "Fmmm", "property": "orbital make-up of the electronic states", "method": {"name": "r²SCAN+rVV10, with Löwdin's projections of the states", "program": "our DFT code", "known_error": "In our tests on 61 crystals, our DFT code and VASP agreed within 0.05 eV on a centre and 1 point on a share nine times in ten, but another choice of orbitals often changes a share by 10 to 60% of itself, and typically moves a centre by 0.1 eV, or by 0.3 for an early metal's d and 0.7 for a metal's p."}, "notes": ["Our DFT code projects the states on free atoms' orbitals, made orthogonal by Löwdin's method, and our own script averages over energy, so counts and shares are approximate.", "A shell's centre is the mean energy of the middle 80% of its filled states, over all its element's atoms, and its marks are the means around their 10% and 90% points. Its count includes its share of the bonds, so a formally empty shell has one too.", "Energies are from the Fermi level, and states are counted down to −17 eV. A shell may have gaps between its marks, so its centre is a mean and needn't be a level. Weight in a distant band can pull a mark far out, and the centre too.", "Densities of states are of both spins, and are converged to about 5%, except beside narrow peaks and in dips. Those at the Fermi level are averaged over about 0.1 eV, so beside a steep edge they take in its tail.", "The empty d shell of Cs isn't projected on, though those of Ca, Sr and Ba are. So the other atoms' figures take in part of that weight, and can read up to about a fifth higher than they would beside one of those three.", "The rest of the states lies in shells that aren't named, such as most elements' outer s, or in no orbital, as between the atoms. Most metals' empty p shells aren't projected on, so their neighbours' counts and shares take in part of that weight.", "These states are calculated without spin–orbit coupling, which would split Bi 6p and Cs 5p."], "caution": "The crystal's structure or ground state is in some doubt; see the notes after the results.", "structure": {"cell": {"a": 9.109, "b": 12.285, "c": 16.54}, "sites": [["Cs", "8f", 0.25, 0.25, 0.25], ["Cs", "8h", 0, 0.2258, 0], ["Bi", "8i", 0, 0, 0.1765], ["Bi", "16n", 0.287, 0, 0.0897]], "relaxed_in": "r²SCAN+rVV10", "starting_structure": "a calculated one, made by putting other elements into a structure from the Materials Project or the Crystallography Open Database and relaxing it with the learned potential PET-OMat"}, "values": {"filled_shells": {"Cs 5p": {"electrons_per_atom": 6.0, "centre_eV": -9.63, "lower_mark_eV": -10.0, "upper_mark_eV": -9.4}, "Bi 6s": {"electrons_per_atom": 1.8, "centre_eV": -10.57, "lower_mark_eV": -12.2, "upper_mark_eV": -7.9}, "Bi 6p": {"electrons_per_atom": 3.6, "centre_eV": -1.92, "lower_mark_eV": -5.3, "upper_mark_eV": -0.6}}, "states_at_the_fermi_level_per_eV_per_atom": 0.05, "mean_states_per_eV_per_atom_in_ranges_from_the_fermi_level": {"−1.5 to 0 eV": 0.48, "−0.3 to 0 eV": 0.11, "0 to 0.3 eV": 0.17, "0 to 1.5 eV": 0.36}, "shares_at_the_fermi_level_percent": {"Bi 6p": 91, "the rest": 9}, "states_at_the_fermi_level_per_eV_per_atom_of_its_element": {"Bi 6s": 0.0, "Bi 6p": 0.076}}, "ground_state": {"method": "r²SCAN+rVV10", "program": "our DFT code", "energy_above_hull_meV_per_atom": 18, "magnetic_order": "none"}, "notes_on_the_results": {"notes": ["Within 1.5 eV of the Fermi level the density of states, per eV and atom and averaged over about 0.1 eV, is highest (1.22) at the lower end of that range. Within 1.5 eV of the Fermi level it is lowest (0.046) at −0.05 eV.", "The remaining notes are on the crystal's structure and ground state.", "The ground state's bands, in r²SCAN+rVV10, touch or overlap only slightly, and that functional can close a real gap.", "Spin–orbit coupling takes the ground state's density of states at the Fermi level from 0.05 to 0.07 per eV per atom."]}, "run_times": {"this_property": ["Our DFT code, r²SCAN+rVV10 single point with density of states (10 atoms, 6×6×6 k-mesh, 10×10×10 k-mesh for the density of states): 67 s on 16 vCPUs (Intel Xeon)."]}}